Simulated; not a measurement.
{"formula": "SrY2S3", "space_group": "Immm", "property": "optical response and colour of a metal", "method": {"name": "r²SCAN", "program": "dft", "known_error": "In our tests on 21 metals, its reflectance near 633 nm missed the measured one by 4 percentage points in the median, but by 19 to 28 in copper, TiN and AuAl₂, and in an earlier test by 38 in VN."}, "notes": ["The spectrum is that of independent particles, without local fields or spin–orbit coupling. The free electrons' damping isn't calculated, but taken as 0.1 eV. The transitions between bands are smeared by 0.1 eV, and their lifetimes, which would smooth peaks and dips, are left out.", "A reflectance is a flat surface's at normal incidence, and the colour is that of its mirror reflection in daylight. They and ε are means over polarisations. The film is free-standing and has that mean ε, and the sunlight is AM1.5G. The sphere is far smaller than the wavelength, and a value for a range is a mean over photon energy. The dip is the lowest clear local minimum from 390 to 750 nm, and its place is only rough.", "The lowest plasmon is taken as the first energy at which ε₁ rises through zero with an ε₂ under 2, or under 5 if that zero is sharp. The strongest peak of energy loss can lie far higher."], "caution": "The crystal's structure or ground state is in some doubt; see the notes after the results.", "structure": {"cell": {"a": 3.991, "b": 5.69, "c": 12.041}, "sites": [["Sr", "2a", 0, 0, 0], ["Y", "4i", 0, 0, 0.3381], ["S", "2d", 0.5, 0, 0.5], ["S", "4j", 0.5, 0, 0.1769]], "relaxed_in": "r²SCAN", "starting_structure": "a calculated one from the Alexandria database"}, "values": {"unscreened_plasma_energy_of_free_electrons_eV": 5.02, "least_unscreened_plasma_energy_over_polarisations_eV": 4.39, "polarisation_of_plasmon_and_onset": "along a", "lowest_plasmon_eV": 2.48, "interband_onset_eV": null, "width_of_clear_window_above_plasmon_eV": 1.59, "reflectance_percent": {"450 nm": 4, "550 nm": 45, "633 nm": 72, "650 nm": 75}, "permittivity_at_633_nm": {"ε1": -3.2, "ε2": 1.3}, "dip_in_reflectance": {"wavelength_nm": 440, "reflectance_percent": 4}, "interband_ε2": {"0.5 eV": 5.7, "0.75 eV": 19, "1 eV": 7.4, "1.25 eV": 2.7, "1.5 eV": 1.5, "2 eV": 0.9, "3 eV": 0.83, "5 eV": 4.1}, "plasmonic_quality_−ε1/ε2_at_633_nm": 2.5, "colour_CIELAB": {"L*": 73, "a*": 12, "b*": 74, "C*": 75}, "sunlight_absorbed_by_an_opaque_piece_percent": 35, "daylight_through_a_10_nm_film_percent": 88, "width_of_hyperbolic_range_eV": 0.0, "absorption_of_a_small_sphere_in_water_um2_per_um3": {"400 to 700 nm": 43, "700 to 1350 nm": 13}, "mean_interband_ε2_from_800_to_2500_nm": 7.4}, "ground_state": {"method": "r²SCAN", "program": "dft", "energy_above_hull_meV_per_atom": 50, "magnetic_order": "none"}, "notes_on_the_results": {"notes": ["The free electrons' plasma energy is 5.02 eV (5.4 along a, 5.2 along b and 4.4 along c). The plasmon is given for light polarised along a, where the crystal conducts best. With the transitions between bands, the lowest plasmon lies at 2.48 eV, where that polarisation's ε₁ rises through zero and ε₂, with the free electrons' part, is 0.66. By axis, the lowest plasmons are: 2.48 eV along a, 2.26 eV along b and 2.57 eV (a zero at 0.68 eV is too damped) along c.", "Up to 8 eV, the mean ε₂ of the transitions between bands has a local peak of 22 at 0.8 eV. For light polarised along a, the ε₂ of the transitions between bands is already over 1 at 0.3 eV, the lowest energy that is looked at, so no onset is given. But it falls under 1 higher up. Counting only energies below 5 eV, it stays there longest from 1.02 eV, and that stretch ends at 4.07 eV. It stays under 1 from the plasmon up to 4.07 eV, which is a clear window of 1.59 eV.", "At 633 nm, by axis, ε is −3.5 + 0.90i along a, −2.0 + 1.0i along b and −4.1 + 1.9i along c. Depending on the polarisation, it reflects 81% along a, 64% along b and 72% along c, a contrast of 17 points.", "Between 0.5 and 5 eV, a small sphere of it in water absorbs with its most prominent peak at 1.96 eV, where its cross-section for each volume is 132 μm² per μm³ and ε is −3.5 + 0.90i for the polarisation that absorbs most. The sphere's plasmon needs ε₁ near −3.5 and a small ε₂.", "From 2.26 eV to 2.57 eV, ε₁ is negative for one polarisation and positive for another. But to count as hyperbolic it has to be larger in size than ε₂ in both, and no such range is 0.05 eV wide. Within that stretch it comes nearest at 2.42 eV, where ε is −0.33 + 0.67i along a, 0.76 + 1.0i along b and −0.79 + 1.1i along c.", "The remaining notes are on the crystal's structure and ground state.", "Another structure of this formula, one from OQMD in space group P-3m1, lies 36 meV per atom below the crystal."]}, "run_times": {"this_property": ["r²SCAN single point with independent-particle optics (6 atoms, 480 k-points, 240-point k-mesh for the optics, 81 bands, k·p interpolation between the k-points): 1.7 min on 4 vCPUs (Intel Xeon)."]}}